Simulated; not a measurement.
{"formula": "Na3Sc3TiTe8", "space_group": "R-3m", "property": "orbital make-up of the electronic states", "method": {"name": "r²SCAN+rVV10, with Löwdin's projections of the states", "program": "our DFT code", "known_error": "In our tests on 61 crystals, our DFT code and VASP agreed within 0.05 eV on a centre and 1 point on a share nine times in ten, but another choice of orbitals often changes a share by 10 to 60% of itself, and typically moves a centre by 0.1 eV, or by 0.3 for an early metal's d and 0.7 for a metal's p."}, "notes": ["Our DFT code projects the states on free atoms' orbitals, made orthogonal by Löwdin's method, and our own script averages over energy, so counts and shares are approximate.", "A shell's centre is the mean energy of the middle 80% of its filled states, over all its element's atoms, and its marks are the means around their 10% and 90% points. Its count includes its share of the bonds, so a formally empty shell has one too.", "Energies are from the valence-band top, and states are counted down to −17 eV. A shell may have gaps between its marks, so its centre is a mean and needn't be a level. Weight in a distant band can pull a mark far out, and the centre too.", "The shares of the highest filled and the lowest empty state are means over any states that are degenerate with them. Those within 0.3 eV can differ, since a flatter band nearby can outweigh that state.", "The rest of the states lies in shells that aren't named, such as most elements' outer s, or in no orbital, as between the atoms. Most metals' empty p shells aren't projected on, so their neighbours' counts and shares take in part of that weight.", "The d shell of Sc is wide enough to take in part of the neighbours' states, so its weight in the filled states can be too high.", "These states are calculated without spin–orbit coupling, which would split Te 5p, and could mix or swap the make-up of the band edges.", "The remaining notes are on the crystal's structure and ground state.", "With spin–orbit coupling a gap in r²SCAN+rVV10 is usually too narrow, so it needn't be nearer the real one than the gap without."], "caution": "The crystal's structure or ground state is in some doubt; see the notes after the results.", "values": {"filled_shells": {"Sc 3d": {"electrons_per_atom": 1.7, "centre_eV": null, "lower_mark_eV": null, "upper_mark_eV": -1.4}, "Ti 3d": {"electrons_per_atom": 2.6, "centre_eV": -2.52, "lower_mark_eV": -5.3, "upper_mark_eV": -1.5}, "Te 5s": {"electrons_per_atom": 1.8, "centre_eV": -10.92, "lower_mark_eV": -11.5, "upper_mark_eV": -9.9}, "Te 5p": {"electrons_per_atom": 4.8, "centre_eV": -2.5, "lower_mark_eV": -3.9, "upper_mark_eV": -1.2}}, "shares_within_0.3_eV_of_the_valence_band_top_percent": {"Te 5p": 89, "Ti 3d": 5, "Sc 3d": 4, "the rest": 2}, "shares_within_0.3_eV_of_the_conduction_band_bottom_percent": {"Ti 3d": 75, "Te 5p": 10, "Sc 3d": 10, "the rest": 4}, "shares_of_the_highest_filled_state_percent": {"Te 5p": 99, "the rest": 1}, "shares_of_the_lowest_empty_state_percent": {"Ti 3d": 69, "Sc 3d": 19, "Te 5p": 6, "the rest": 6}}, "structure": {"cell": {"a": 8.256, "c": 22.488}, "sites": [["Na", "9d", 0.5, 0, 0.5], ["Sc", "9e", 0.5, 0, 0], ["Ti", "3a", 0, 0, 0], ["Te", "6c", 0, 0, 0.2585], ["Te", "18h", 0.1622, 0.8378, 0.0726]], "relaxed_in": "r²SCAN+rVV10", "starting_structure": "a calculated one from the Alexandria database"}, "ground_state": {"method": "r²SCAN+rVV10", "program": "our DFT code", "energy_above_hull_meV_per_atom": 34, "magnetic_order": "none"}, "notes_on_the_results": {"notes": ["Part of Sc 3d lies far down, among the s bands, which pull its lower mark down to −7.1 eV, and can pull its centre too, which comes out at −2.48 eV, so neither is given as a value.", "The remaining notes are on the crystal's structure and ground state.", "In r²SCAN+rVV10, a gap as narrow as this crystal's is often half the real one, or less.", "Spin–orbit coupling takes the ground state's density of states at the Fermi level from 0.00 to 0.10 per eV per atom."]}, "run_times": {"this_property": ["Our DFT code, r²SCAN+rVV10 single point with density of states (15 atoms, 5×5×5 k-mesh, 8×8×8 k-mesh for the density of states): 43 s on 16 vCPUs (Intel Xeon)."]}}